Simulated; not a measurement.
{"formula": "MnAu2(CN)8·8H2O", "space_group": "P-1", "property": "effective masses", "method": {"name": "r²SCAN+rVV10 without spin–orbit coupling or phonons, as the bare bands' conductivity masses, averaged over each edge's carriers at 300 K", "program": "The DFT code and BoltzTraP2 26.3.1", "known_error": "We have no test on magnets or on bands as narrow as its holes', whose masses depend strongly on the functional, and whose real carriers often hop as small polarons."}, "notes": ["A carrier's mass is the harmonic mean over directions.", "The distance to the next band is the least at one k-point, among the states within 0.1 eV of the edge.", "A density-of-states mass is that of one band with both spins which would hold as many carriers.", "The moments are held in their order, which a real crystal may have lost at 300 K. Another order, even of nearly the same energy, can halve or double a heavy mass.", "Values are capped at 50 mₑ. A heavier mass is only rough, and the interpolation's noise can make it far too light.", "Coordinates of k are in the reciprocal axes of the conventional cell.", "The remaining notes are on the crystal's structure and ground state.", "Without a U, the gap in r²SCAN+rVV10 of a compound with moments on an open d shell can be several times too narrow.", "r²SCAN+rVV10 can choose the wrong magnetic order, or give one to a crystal that really has none."], "caution": "Some of these results are doubtful; see the notes after them.", "values": {"electron_mass_mₑ": 3.0, "electron_masses_by_direction_mₑ": {"at 10° from b": 1.4, "at 13° from the normal to the bc plane": 3.9, "at 6° from the normal to the ab plane": 23}, "electron_density_of_states_mass_mₑ": 3.3, "effective_density_of_conduction_states_at_300_K_per_cm3": 1.5e+20, "conduction_bottom_at": "zone-boundary point k = (0.5, 0, 0)", "distance_to_the_next_conduction_band_of_its_spin_eV": 0.08, "distance_to_the_conduction_bottom_of_the_other_spin_eV": 0.0, "hole_mass_mₑ": "over 50", "hole_masses_by_direction_mₑ": {"at 18° from b": "over 50", "at 14° from [111]": "over 50", "at 21° from a": "over 50"}, "hole_density_of_states_mass_mₑ": 12, "effective_density_of_valence_states_at_300_K_per_cm3": 9.8e+20, "valence_top_at": "zone-boundary point k = (0.5, −0.5, 0)", "distance_to_the_next_valence_band_of_its_spin_eV": 0.13, "distance_to_the_valence_top_of_the_other_spin_eV": 2.68}, "structure": {"cell": {"a": 6.407, "b": 8.312, "c": 10.249, "alpha": 93.72, "beta": 104.51, "gamma": 99.55}, "sites": [["Mn", "1a", 0, 0, 0], ["Au", "1f", 0.5, 0, 0.5], ["Au", "1g", 0, 0.5, 0.5], ["C", "2i", -0.0062, 0.5752, 0.3187], ["C", "2i", 0.0985, 0.7299, 0.5891], ["C", "2i", 0.3273, 0.0077, 0.3102], ["C", "2i", 0.4518, 0.2236, 0.5525], ["O", "2i", 0.0182, 0.2654, 0.0304], ["O", "2i", 0.267, 0.0325, 0.9073], ["O", "2i", 0.4015, 0.4519, 0.163], ["O", "2i", 0.4116, 0.7017, 1.0005], ["N", "2i", -0.0156, 0.6155, 0.2121], ["N", "2i", 0.1561, 0.8627, 0.6422], ["N", "2i", 0.2313, 0.0128, 0.1997], ["N", "2i", 0.427, 0.3536, 0.5842], ["H", "2i", 0.0207, 0.3113, 0.9441], ["H", "2i", 0.1479, 0.3315, 0.0973], ["H", "2i", 0.2436, 0.9958, 0.8118], ["H", "2i", 0.2618, 0.7226, 0.9729], ["H", "2i", 0.3928, 0.1251, 0.9355], ["H", "2i", 0.4058, 0.6181, 0.0641], ["H", "2i", 0.473, 0.497, 0.2566], ["H", "2i", 0.4997, 0.3931, 0.1265]], "relaxed_in": "r²SCAN+rVV10", "starting_structure": "a calculated one from the Materials Cloud three-dimensional crystals database, as copied in the data set Massive Atomic Diversity"}, "ground_state": {"method": "r²SCAN+rVV10", "program": "dft", "energy_above_hull_meV_per_atom": 299, "magnetic_order": "ferromagnetic", "kind_of_order_is_decided_in_this_method": false}, "notes_on_the_results": {"notes": ["Holes, whose edge lies at the zone-boundary point k = (0.5, −0.5, 0): 70 mₑ at 18° from b, 110 at 14° from [111] and 1100 at 21° from a, with a harmonic mean of 120. Their density-of-states mass, that of one band with both spins which would hold as many carriers as all their valleys do, is 11.5 mₑ. At the edge's own wavevector, the next band of its spin lies 0.13 eV lower. Among the states within 0.1 eV of the edge, that vertical distance is no smaller. The other spin's edge lies about 2.68 eV lower.", "HSE06 puts the conduction bottom at zone-boundary point k = (0.5, 0, −0.5), so the electrons' masses may differ from these.", "The gap of these bands, 1.73 eV, is well under HSE06's, 3.57, so their edges may be other states than the real ones, or have other shapes.", "The remaining notes are on the crystal's structure and ground state.", "The magnetic order is undecided, since the lowest states are too close to rank with confidence."]}, "run_times": {"this_property": ["r²SCAN+rVV10 single point with band energies, 5 runs (43 atoms, 96 k-points, spin-polarised): from 60 s (bands at 58 k-points) to 2.0 min (bands at 320 k-points) on 16 vCPUs (AMD EPYC), summing to 7.5 min.", "BoltzTraP2, band interpolation and Boltzmann transport (43 atoms, 8 bands, 442 irreducible k-points): 7 s on 4 vCPUs (AMD EPYC).", "Together these used 2.0 vCPU-hours."]}}